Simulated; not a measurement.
{"subject": "Diffusion of one Al adatom at a close-packed step of Pt(100)", "series": ["Adatoms at a close-packed step of Pt(100), in which the adatom changes", "Al adatoms at a close-packed step of metals' fcc (100) faces, in which the substrate's metal changes"], "substrate": "The cell has Pt₈₀ and one adatom, in 11.10 × 12.72 Å at 84°, and is 23.7 Å high. It was cut from the fcc crystal (a = 3.926 Å in r²SCAN+rVV10), with close-packed rows along x, and its lowest 40 atoms are held. The slab is the vicinal (9 1 1) face, whose straight steps have no kinks and lie only four or five rows apart. The clean slab was relaxed in each semilocal method, also from one random shake, which found nothing lower by over 0.02 eV. No other reconstruction was tried, whatever the real face does.", "method": {"r²SCAN+rVV10": "Plane-wave PAW in the DFT code, with a cutoff of 570 eV (the middle of a smooth one), 3 × 3 k-points centred on Γ, Gaussian smearing of 0.15 eV extrapolated to zero, and a dipole correction. Sites and saddles were run without spin, unless a test of each found a lower magnetic state. Each site and saddle is converged to 0.03 eV/Å on DFT's own forces, and each saddle's DFT curvature along its path is negative or nearly zero, unless a doubt says otherwise. Forces had an SCF tolerance of 1e-6 eV an atom, which is looser than the default. Each energy had the default, and the program's search for lower electronic states.", "PBEsol": "Converged in the same way at its own lattice constant (-0.2%), with a cutoff of 420 eV. Its points began at r²SCAN+rVV10's, and it had no search of its own for other sites or paths.", "RPBE": "Converged in the same way at its own lattice constant (+1.7%), with a cutoff of 420 eV. Its points began at r²SCAN+rVV10's, and it had no search of its own for other sites or paths.", "search": "The learned potential PET-MAD-S v1.6.0 and then PET-OMAD-S v1.0.0, corrected to this case's 38 r²SCAN+rVV10 points, proposed the structures. From 25 unlike places it found 5 sites and traced 5 paths between sites, and 3 exchanges with one surface atom, of which DFT followed the lowest if it came within about 0.6 eV of the hops. Every energy here is DFT's, but which sites a saddle joins, and the stability of each point in other directions, rest on that corrected potential.", "left_out": "The energies have no zero-point or thermal part, and no spin–orbit coupling. The cell is neutral, and the surface has no defects but those named."}, "known_errors": ["Against 5 measured barriers along steps, r²SCAN+rVV10's median error is 35% (0.27 eV), and against 10 measured Ehrlich–Schwoebel barriers it is 0.15 eV (120% of their mean size), with 0.68 eV the worst. PBEsol's are 39% and 136%, and RPBE's 30% and 98%. Always guessing the median measured value would err by 18% and 0.05 eV (44%), so both miss our marks. It was noticed afterwards that one measured descent probably counts from a trap at the step's brink. Counted so, r²SCAN+rVV10's median error falls to 0.10 eV (85%), which still misses. Real steps have kinks, at which descent can be easier. On flat faces, mostly of metals, r²SCAN+rVV10's barriers have a median error of 26% against 87 measurements, which misses our mark of 20%.", "Against 26 measured adsorption energies of metal atoms, nearly all on metals, r²SCAN+rVV10's median error is 26% (0.53 eV; always guessing the measured median gives 15%), and it binds too strongly in 21. That misses our mark of 10%.", "A harder search from other starts, begun on another potential, was made for 7 random cases of this sort (1 slower one had not ended, and may do worse). It changed none of 27 barriers by over 0.03 eV, and 1 more had a value in only one of the searches. Rearranged structures are only met by chance, and it met one over 0.1 eV below the usual search's lowest in none of those cases.", "In 4 random cases at steps, one more layer with a finer k-mesh and more vacuum changed barriers by a mean of 0.02 eV (4% of their mean size) and at most 0.05 eV, and adsorption energies by a mean of 0.01 eV (1% or less of their mean size) and at most 0.01 eV. It changed one case's Ehrlich–Schwoebel barriers by more, from +0.09 to -0.06 eV by a hop, and from -0.07 to -0.16 by exchange. Wider terraces weren't tried. "], "meanings": "An adsorption energy is from the clean slab and the free atom, and is negative where the atom binds. The terrace's hop runs along the step, between the first and second rows behind the edge's own. A barrier for descending counts from the lowest site at the brink, or from the terrace's if the brink has none. An Ehrlich–Schwoebel barrier is the descent's saddle less that of the terrace's hop. In an exchange the adatom takes the place of an atom of the edge, and pushes it out to the step's foot. Exchange on the terrace and along the foot isn't covered, though on some (100) faces it is the terrace's easier move.", "doubts": ["Some of these results are doubtful; see the notes after them."], "energies_eV": {"barrier for hopping on the terrace": {"r²SCAN+rVV10": 1.313, "PBEsol": 1.274, "RPBE": 1.195}, "barrier for hopping along the step's foot": {"r²SCAN+rVV10": 0.793, "PBEsol": 0.785, "RPBE": 0.738}, "barrier for descending by a hop": {"r²SCAN+rVV10": 1.306, "PBEsol": 1.308, "RPBE": 1.168}, "Ehrlich–Schwoebel barrier, by a hop": {"r²SCAN+rVV10": 0.198, "PBEsol": 0.195, "RPBE": 0.14}, "barrier for descending by exchange": {"r²SCAN+rVV10": 0.587, "PBEsol": 0.679, "RPBE": 0.414}, "Ehrlich–Schwoebel barrier, by exchange": {"r²SCAN+rVV10": -0.521, "PBEsol": -0.434, "RPBE": -0.614}, "adsorption energy at the step's foot": {"r²SCAN+rVV10": -6.464, "PBEsol": -6.369, "RPBE": -5.469}}, "agreement_between_methods": ["The barrier for hopping along the step's foot spans 0.055 eV among these 3 methods, or 7% of their mean size.", "The adsorption energy at the step's foot spans 0.995 eV among these 3 methods, or 16% of their mean size.", "Of descent by a hop and descent by exchange, descent by exchange is lower in r²SCAN+rVV10, PBEsol and RPBE.", "They agree on the sign of each energy that more than one of them gives."], "rates_per_second": {"about": "At 25, 100, 250 and 400 °C, for crossing one copy of that saddle from the site that its barrier counts from, by transition-state theory with no tunnelling or recrossing. Every method takes r²SCAN+rVV10's prefactors, which treat the adatom alone, on a held slab, as a quantum harmonic oscillator. The prefactors haven't been checked against measurements, and an error of 0.1 eV in a barrier changes a rate 49-fold at 25 °C and 5.6-fold at 400 °C.", "hopping on the terrace": {"prefactor": "9.8e12, 9.5e12, 9.3e12, 9.2e12 (from vibrations of 8.7, 8.8 and 8.8 THz at the site, and 7.8 and 9.7 THz across the saddle)", "r²SCAN+rVV10": "6.3e-10, 1.8e-5, 2.1e0, 1.4e3", "PBEsol": "2.9e-9, 5.9e-5, 4.9e0, 2.7e3", "RPBE": "6.2e-8, 6.9e-4, 2.8e1, 1.0e4", "fastest_over_slowest": "99, 39, 14, 7.6"}, "hopping along the step's foot": {"prefactor": "7.5e12, 7.4e12, 7.3e12, 7.3e12 (from vibrations of 7.6, 7.9 and 8.9 THz at the site, and 7.3 and 10.2 THz across the saddle)", "r²SCAN+rVV10": "3.0e-1, 1.4e2, 1.7e5, 8.4e6", "PBEsol": "4.1e-1, 1.9e2, 2.0e5, 9.7e6", "RPBE": "2.5e0, 8.0e2, 5.7e5, 2.2e7", "fastest_over_slowest": "8.5, 5.5, 3.4, 2.6"}, "descending by a hop": {"prefactor": "9.1e12, 8.9e12, 8.7e12, 8.6e12 (from vibrations of 8.3, 8.5 and 8.8 THz at the site, and 7.5 and 9.7 THz across the saddle)", "r²SCAN+rVV10": "7.7e-10, 2.0e-5, 2.3e0, 1.4e3", "PBEsol": "7.1e-10, 1.9e-5, 2.2e0, 1.4e3", "RPBE": "1.6e-7, 1.5e-3, 4.9e1, 1.5e4", "fastest_over_slowest": "2.3e2, 78, 22, 11"}, "descending by exchange": {"prefactor": "9.8e12, 9.5e12, 9.3e12, 9.2e12 (assumed to be that for hopping on the terrace, so these rates may be tenfold off or more)", "r²SCAN+rVV10": "1.2e3, 1.1e5, 2.0e7, 3.7e8", "PBEsol": "3.3e1, 6.4e3, 2.7e6, 7.6e7", "RPBE": "9.8e5, 2.4e7, 9.5e8, 7.3e9", "fastest_over_slowest": "3.0e4, 3.8e3, 3.6e2, 96"}}, "sites_and_saddles_in_r²SCAN+rVV10": {"terrace site": {"nearest_neighbours_A": "4 Pt at 2.41", "distance_beyond_the_edge's_row_A": -4.09, "height_over_the_edge's_row_A": 1.48, "most_displaced_atom_of_the_slab": "Pt, by 0.16 Å", "adatom's_Bader_charge_e": 1.85, "adatom's_Hirshfeld_moment_muB": 0.0, "change_in_the_work_function_eV": -0.3, "atoms_around_the_adatom_A": "Al 0.00 0.00 0.00; Pt -1.46 -1.26 -1.44; Pt 1.46 -1.26 -1.44; Pt 1.45 1.60 -1.07; Pt -1.45 1.61 -1.07; Pt 0.00 0.44 -3.18"}, "saddle on the terrace": {"energy_over_the_terrace_site_eV": 1.313, "nearest_neighbours_A": "2 Pt at 2.33", "distance_beyond_the_edge's_row_A": -4.07, "height_over_the_edge's_row_A": 1.99, "most_displaced_atom_of_the_slab": "Pt, by 0.15 Å", "adatom's_Bader_charge_e": 1.39, "adatom's_Hirshfeld_moment_muB": 0.0, "change_in_the_work_function_eV": -0.41, "adatom's_rough_share_of_the_motion_along_the_path": 0.95, "atoms_around_the_adatom_A": "Al 0.00 0.00 0.00; Pt 0.00 1.71 -1.58; Pt 0.00 -1.25 -1.97; Pt -2.77 -1.12 -2.04; Pt 2.78 -1.12 -2.04; Pt 2.78 1.62 -1.67; Pt -2.77 1.62 -1.68; Pt -1.37 0.51 -3.72; Pt 1.37 0.51 -3.72"}, "site at the brink": {"energy_over_the_terrace_site_eV": 0.205, "nearest_neighbours_A": "2 Pt at 2.41, 2 Pt at 2.43", "distance_beyond_the_edge's_row_A": -1.34, "height_over_the_edge's_row_A": 1.46, "most_displaced_atom_of_the_slab": "Pt, by 0.17 Å", "adatom's_Bader_charge_e": 1.8, "adatom's_Hirshfeld_moment_muB": 0.0, "change_in_the_work_function_eV": -0.32, "atoms_around_the_adatom_A": "Al 0.00 0.00 0.00; Pt -1.45 -1.25 -1.47; Pt 1.45 -1.25 -1.47; Pt -1.44 1.57 -1.17; Pt 1.44 1.57 -1.17; Pt 0.00 0.52 -3.24"}, "saddle of the descent by a hop": {"energy_over_the_terrace_site_eV": 1.511, "nearest_neighbours_A": "2 Pt at 2.33", "distance_beyond_the_edge's_row_A": 0.38, "height_over_the_edge's_row_A": 1.87, "most_displaced_atom_of_the_slab": "Pt, by 0.15 Å", "adatom's_Bader_charge_e": 1.35, "adatom's_Hirshfeld_moment_muB": 0.0, "change_in_the_work_function_eV": -0.49, "adatom's_rough_share_of_the_motion_along_the_path": 0.99, "atoms_around_the_adatom_A": "Al 0.00 0.00 0.00; Pt 1.48 -0.10 -1.80; Pt -1.49 -0.10 -1.80; Pt 0.00 1.75 -3.25; Pt 1.39 -2.79 -2.25; Pt -1.39 -2.79 -2.25; Pt 0.00 -1.06 -3.91"}, "saddle of the descent by exchange": {"energy_over_the_terrace_site_eV": 0.791, "nearest_neighbours_A": "1 Pt at 2.34, 1 Pt at 2.35, 1 Pt at 2.42, 1 Pt at 2.59, 1 Pt at 2.66", "distance_beyond_the_edge's_row_A": -0.99, "height_over_the_edge's_row_A": 0.86, "most_displaced_atom_of_the_slab": "Pt, by 1.10 Å, with its neighbours 1 Al at 2.34, 1 Pt at 2.59, 1 Pt at 2.69, 1 Pt at 2.70 Å", "adatom's_Bader_charge_e": 2.01, "adatom's_Hirshfeld_moment_muB": 0.0, "change_in_the_work_function_eV": -0.15, "adatom's_rough_share_of_the_motion_along_the_path": 0.5, "atoms_around_the_adatom_A": "Al 0.00 0.00 0.00; Pt -1.19 2.01 -0.10; Pt -1.07 -1.83 -0.99; Pt 2.02 1.17 -0.62; Pt 1.80 -1.60 -0.96; Pt 0.41 0.13 -2.62; Pt -2.25 0.11 -2.61; Pt 0.47 2.91 -2.03; Pt -3.70 1.18 -0.65; Pt 0.43 -2.69 -3.11"}, "site at the step's foot": {"nearest_neighbours_A": "1 Pt at 2.44, 1 Pt at 2.45, 2 Pt at 2.49, 1 Pt at 2.67", "distance_beyond_the_edge's_row_A": 2.82, "height_over_the_edge's_row_A": -0.22, "most_displaced_atom_of_the_slab": "Pt, by 0.17 Å", "adatom's_Bader_charge_e": 1.9, "adatom's_Hirshfeld_moment_muB": 0.0, "atoms_around_the_adatom_A": "Al 0.00 0.00 0.00; Pt 1.50 -1.00 -1.65; Pt -1.50 -1.01 -1.65; Pt -1.42 1.70 -1.13; Pt 1.41 1.71 -1.13; Pt 0.00 -2.66 -0.15; Pt 0.00 0.54 -3.38; Pt 2.82 -2.85 -0.19; Pt -2.82 -2.85 -0.19"}, "saddle along the step's foot": {"energy_over_the_terrace_site_eV": 0.604, "nearest_neighbours_A": "1 Pt at 2.35, 1 Pt at 2.50, 1 Pt at 2.51, 1 Pt at 2.78", "distance_beyond_the_edge's_row_A": 2.36, "height_over_the_edge's_row_A": 0.25, "most_displaced_atom_of_the_slab": "Pt, by 0.35 Å", "adatom's_Bader_charge_e": 1.7, "adatom's_Hirshfeld_moment_muB": 0.0, "change_in_the_work_function_eV": -0.21, "adatom's_rough_share_of_the_motion_along_the_path": 0.92, "atoms_around_the_adatom_A": "Al 0.00 0.00 0.00; Pt -0.29 -0.51 -2.28; Pt 1.14 -2.17 -0.52; Pt -0.26 2.08 -1.37; Pt -1.64 -2.17 -0.56; Pt 2.55 -0.40 -1.95; Pt -3.09 -0.41 -1.97; Pt 2.48 2.24 -1.66; Pt -3.02 2.22 -1.67; Pt 1.14 1.09 -3.83"}}, "clean_surface": {"work_function_eV": {"r²SCAN+rVV10": 5.72, "PBEsol": 5.71, "RPBE": 5.43}}, "free_atom": {"moment_muB": {"r²SCAN+rVV10": 1.0, "PBEsol": 1.0, "RPBE": 1.0}}, "notes_on_the_results": {"doubts": ["For the terrace site, saddle on the terrace, site at the brink, saddle of the descent by a hop, saddle of the descent by exchange, site at the step's foot, saddle along the step's foot and clean slab, the program warned in r²SCAN+rVV10 that it couldn't rule out a lower magnetic state."]}, "run_times": ["r²SCAN+rVV10 relaxation of a bulk metal in the DFT code (1 atoms): 10 s on 8 vCPUs (AMD EPYC).", "r²SCAN+rVV10 relaxation of a clean slab (80 atoms): 2,589 s on 16 vCPUs (AMD EPYC).", "search for sites and paths on the learned potential PET-MAD-S v1.6.0 (81 atoms): 257 s on 8 vCPUs (Intel Xeon).", "r²SCAN+rVV10 single points that steer the search in the DFT code, 5 runs (81 atoms): 16 to 34 s each on one H100.", "search for sites and paths on the learned potential PET-OMAD-S v1.0.0, corrected to the DFT points so far, 4 runs (81 atoms): 169 to 264 s each on 8 vCPUs (AMD EPYC, Intel Xeon).", "r²SCAN+rVV10 points that settle a minimum, and its search for lower states, in the DFT code, 4 runs (81 atoms): 84 to 97 s each on one H100.", "r²SCAN+rVV10 points that settle a saddle, and its search for lower states, in the DFT code, 6 runs (81 atoms): 94 to 107 s each on one H100.", "r²SCAN+rVV10 single point of a clean slab, with the search for lower states, in the DFT code (80 atoms): 2,770 s on 16 vCPUs (Intel Xeon 6975P-C).", "r²SCAN+rVV10 states of a free atom in the DFT code (1 atoms): 332 s on 8 vCPUs (AMD EPYC).", "r²SCAN+rVV10 single points for the adatom's vibrations in the DFT code, 6 runs (81 atoms): 30 to 63 s each on one H100.", "PBEsol relaxation of a bulk metal in the DFT code (1 atoms): 7 s on 8 vCPUs (AMD EPYC).", "PBEsol relaxation of a clean slab, 2 runs (80 atoms): 91 to 442 s each on 16 vCPUs (AMD EPYC, Intel Xeon).", "PBEsol single point of a clean slab, with the search for lower states, in the DFT code (80 atoms): 520 s on 16 vCPUs (Intel Xeon).", "PBEsol states of a free atom in the DFT code (1 atoms): 65 s on 8 vCPUs (AMD EPYC).", "PBEsol points that settle a minimum, and its search for lower states, in the DFT code, 3 runs (81 atoms): 28 to 32 s each on one H100.", "PBEsol points that settle a saddle, and its search for lower states, in the DFT code, 4 runs (81 atoms): 28 to 58 s each on one H100.", "RPBE relaxation of a bulk metal in the DFT code (1 atoms): 8 s on 8 vCPUs (AMD EPYC).", "RPBE relaxation of a clean slab, 2 runs (80 atoms): 91 to 524 s each on 16 vCPUs (Intel Xeon, Intel Xeon 6975P-C).", "RPBE single point of a clean slab, with the search for lower states, in the DFT code (80 atoms): 491 s on 16 vCPUs (Intel Xeon).", "RPBE states of a free atom in the DFT code (1 atoms): 41 s on 8 vCPUs (AMD EPYC).", "RPBE points that settle a minimum, and its search for lower states, in the DFT code, 3 runs (81 atoms): 29 to 40 s each on one H100.", "RPBE points that settle a saddle, and its search for lower states, in the DFT code, 4 runs (81 atoms): 30 to 43 s each on one H100."]}